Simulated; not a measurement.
{"formula": "Hf2AuZn", "space_group": "P4/mmm", "property": "relaxed structure and formation energy", "method": {"name": "r²SCAN", "program": "our DFT code", "known_error": "On alloys and other crystals with few anions or none in our tests, it missed measured formation enthalpies by 0.05 eV per atom and volumes by 1.5% on average. Its competing phases and elements may have used any of our builds. Put on one zero, their energies agreed within 0.13 meV per atom in nine of ten, but about one magnetic run in fifty ended in another state."}, "notes": ["A learned potential took the relaxation's first steps, and DFT finished it. No distortion of lower symmetry was looked for, except any that an order of spins or orbitals brings, so the crystal may be unstable against one.", "The values with spin–orbit coupling rest on a further run, with no atom moved and the spins started along c. All the others leave it out. In our tests on six compounds, our DFT code and VASP differed by 0.01 eV per atom on average in the coupling's effect on the formation energy.", "The hull is built from a list of measured and predicted phases of these elements, in the same method. Most of those were relaxed by a learned potential and then loosely by DFT, which in a few left the potential's cell as it was.", "In our tests the cohesive energies of 22 transition metals missed by 0.4 eV per atom on average, and a compound carries its elements' errors in proportion.", "The states at the Fermi level are averaged over about 0.1 eV.", "The formation energy is relative to hcp Hf, fcc Au and hcp Zn.", "Our list of phases has no other structure of this formula, so none was compared."], "caution": "Some of these results are doubtful; see the notes after them.", "values": {"formation_energy_eV_per_atom": -0.324, "energy_above_hull_meV_per_atom": 103, "cohesive_energy_eV_per_atom": 4.73, "band_gap_eV": 0.0, "states_at_fermi_level_per_eV_per_atom": 0.6, "unenhanced_sommerfeld_coefficient_mJ_per_K2_per_mol_of_atoms": 1.42, "density_g_per_cm3": 13.85, "volume_Å3_per_atom": 18.56, "magnetic_order": "ferromagnetic", "kind_of_order_is_decided_in_this_method": false, "net_moment_μB_per_formula_unit": 1.21, "formation_energy_with_spin_orbit_eV_per_atom": -0.351, "band_gap_with_spin_orbit_eV": 0.0, "states_at_fermi_level_with_spin_orbit_per_eV_per_atom": 0.6, "dimensions_of_bonding": 3, "is_polar": false, "nearest_neighbours_Å": {"Hf–Au": 2.93, "Hf–Zn": 2.93}, "neighbours": {"Hf": "4 Au at 2.93 Å, 4 Zn at 2.93 Å and 4 Hf at 3.06 Å [cuboctahedron]", "Au": "8 Hf at 2.93 Å and 4 Zn at 3.06 Å [cuboctahedron]", "Zn": "8 Hf at 2.93 Å and 4 Au at 3.06 Å [cuboctahedron]"}, "shortest_distances_of_other_pairs_Å": {"Au–Au": 3.96, "Zn–Zn": 3.96}, "lowest_mixture_of_other_formulas": [{"formula": "Hf2Au", "space_group": "I4/mmm", "share_of_atoms": 0.375, "formation_energy_eV_per_atom": -0.461, "structure_is_from": "the Materials Project"}, {"formula": "HfZn2", "space_group": "Fd-3m", "share_of_atoms": 0.375, "formation_energy_eV_per_atom": -0.288, "structure_is_from": "the Materials Project"}, {"formula": "HfAu", "space_group": "P4/nmm", "share_of_atoms": 0.25, "formation_energy_eV_per_atom": -0.584, "structure_is_from": "the Materials Project"}], "energy_above_that_mixture_meV_per_atom": 103}, "structure": {"cell": {"a": 4.329, "c": 3.962}, "sites": [["Hf", "2e", 0, 0.5, 0.5], ["Au", "1a", 0, 0, 0], ["Zn", "1c", 0.5, 0.5, 0]], "relaxed_in": "r²SCAN", "before_relaxation": {"source": "a calculated one from the Alexandria database", "space_group": "P4/mmm", "cell": {"a": 4.309, "c": 4.04}, "sites": [["Hf", "2e", 0, 0.5, 0.5], ["Au", "1a", 0, 0, 0], ["Zn", "1c", 0.5, 0.5, 0]]}}, "notes_on_the_results": {"notes": ["The magnetic order is undecided, since the lowest states are too close to rank with confidence. DFT often gives a metal weak moments that the real one lacks, so this one's may not be real."]}, "run_times": {"relaxation_and_ground_state": ["The learned potential PET-MAD, first guess at the structure, which DFT may not use (4 atoms): 15 s on 4 vCPUs (AMD EPYC).", "Our DFT code, r²SCAN single point, 16 runs: from 7 s (4 atoms, 384 k-points, light settings) to 1.9 min (16 atoms, 96 k-points, spin-polarised, light settings) on 4 vCPUs (Intel Xeon), summing to 7.5 min.", "Our DFT code, r²SCAN single point, 2 runs (8 atoms, 1,440 k-points, spin-polarised): 21 to 53 s each on 16 vCPUs.", "Our DFT code, r²SCAN relaxation, 2 runs (4 atoms): 18 s (500 k-points, 5 steps) and 25 s (490 k-points, spin-polarised, 4 steps) on 4 vCPUs (Intel Xeon).", "Our DFT code, r²SCAN relaxation, 6 runs: from 12 s (8 atoms, 294 k-points, spin-polarised, 4 steps) to 45 s (4 atoms, 2,816 k-points, spin-polarised, 5 steps) on 16 vCPUs, summing to 2.1 min.", "Our DFT code, r²SCAN single point with band energies (4 atoms, 2,880 k-points, bands at 270 k-points, spin-polarised): 32 s on 16 vCPUs (Intel Xeon).", "Our DFT code, r²SCAN single point with density of states (4 atoms, 2,000 k-points, spin-polarised): 57 s on 4 vCPUs (Intel Xeon).", "Our DFT code, r²SCAN+SOC single point with density of states (4 atoms, 2,000 k-points): 36 s on 16 vCPUs (Intel Xeon).", "Together these used 1.8 vCPU-hours."]}}